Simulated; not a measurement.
{"formula": "CoSb(PO4)2", "space_group": "P-1", "property": "orbital make-up of the electronic states", "method": {"name": "r²SCAN+U (U = 2.3 eV on Co), with Löwdin's projections of the states", "program": "our DFT code", "known_error": "In our tests on eleven compounds of Cr to Ni, VASP's U, which acts on other orbitals than our DFT code's, gave the d states 1 to 9 points more of the valence edge, in one made the lowest empty state another band's, and moved the d states' centre up by up to 0.4 eV and the anion's p down by up to 0.6 in the five where those were compared, while another choice of orbitals often changes a share by 10 to 60% of itself."}, "notes": ["Our DFT code projects the states on free atoms' orbitals, made orthogonal by Löwdin's method, and our own script averages over energy, so counts and shares are approximate.", "A shell's centre is the mean energy of the middle 80% of its filled states, over all its element's atoms, and its marks are the means around their 10% and 90% points. Its count includes its share of the bonds, so a formally empty shell has one too.", "What a shell has below the lowest energy that is counted, as in the 2s bands of N, O and F, is left out, so its count can be short.", "Energies are from the valence-band top, and states are counted down to −12 eV, or −17 for Sb 5s. A shell may have gaps between its marks, so its centre is a mean and needn't be a level. Weight in a distant band can pull a mark far out, and the centre too.", "The U lowers the filled states of the shell that it acts on and raises the empty ones, so these figures depend on its size.", "The shares of the highest filled and the lowest empty state are means over any states that are degenerate with them. Those within 0.3 eV can differ, since a flatter band nearby can outweigh that state.", "The rest of the states lies in shells that aren't named, such as most elements' outer s, or in no orbital, as between the atoms. Most metals' empty p shells aren't projected on, so their neighbours' counts and shares take in part of that weight.", "These states are calculated without spin–orbit coupling, which would split Sb 5p.", "The remaining notes are on the crystal's structure and ground state.", "In our tests on oxides, the gap in r²SCAN with a U missed measured ones by 0.5 eV on average, and was about as often too wide as too narrow.", "r²SCAN+U can choose the wrong magnetic order, or give one to a crystal that really has none."], "caution": "The crystal's structure or ground state is in some doubt; see the notes after the results.", "structure": {"cell": {"a": 4.863, "b": 9.872, "c": 12.564, "alpha": 89.55, "beta": 89.64, "gamma": 82.7}, "sites": [["Co", "2i", 0.1049, 0.2788, 0.1723], ["Co", "2i", 0.154, 0.2944, 0.615], ["Sb", "2i", 0.2778, 0.8239, 0.6055], ["Sb", "2i", 0.4382, 0.7942, 0.1251], ["P", "2i", 0.0964, 0.3953, 0.8689], ["P", "2i", 0.1872, 0.3964, 0.3816], ["P", "2i", 0.2767, 0.9205, 0.3577], ["P", "2i", 0.3546, 0.9102, 0.8888], ["O", "2i", 0.094, 0.5456, 0.8681], ["O", "2i", 0.108, 0.6536, 0.6201], ["O", "2i", 0.131, 0.8296, 0.4364], ["O", "2i", 0.1403, 0.55, 0.3769], ["O", "2i", 0.15, 0.0691, 0.3687], ["O", "2i", 0.1955, 0.8426, 0.8052], ["O", "2i", 0.2004, 0.6436, 0.1265], ["O", "2i", 0.2068, 0.8696, 0.2423], ["O", "2i", 0.2337, 0.8711, 0.0008], ["O", "2i", 0.2748, 0.3182, 0.7744], ["O", "2i", 0.2832, 0.3265, 0.9611], ["O", "2i", 0.2974, 0.0692, 0.8756], ["O", "2i", 0.3371, 0.1257, 0.1131], ["O", "2i", 0.3503, 0.3318, 0.2854], ["O", "2i", 0.3503, 0.3352, 0.4798], ["O", "2i", 0.414, 0.1019, 0.6258]], "relaxed_in": "r²SCAN+U (U = 2.3 eV on Co)", "starting_structure": "a calculated one from the Materials Project"}, "values": {"filled_shells": {"Co 3d": {"electrons_per_atom": 7.2, "centre_eV": -2.44, "lower_mark_eV": -5.4, "upper_mark_eV": -0.3}, "Sb 5s": {"electrons_per_atom": 1.2, "centre_eV": -7.44, "lower_mark_eV": -11.8, "upper_mark_eV": -0.6}, "Sb 5p": {"electrons_per_atom": 1.2, "centre_eV": -6.06, "lower_mark_eV": -9.4, "upper_mark_eV": -2.0}, "P 3p": {"electrons_per_atom": 1.1, "centre_eV": -6.08, "lower_mark_eV": -8.2, "upper_mark_eV": -3.2}, "O 2p": {"electrons_per_atom": 5.0, "centre_eV": -3.93, "lower_mark_eV": -7.8, "upper_mark_eV": -1.4}}, "shares_within_0.3_eV_of_the_valence_band_top_percent": {"Co 3d": 58, "O 2p": 35, "Sb 5s": 3, "Sb 5p": 1, "P 3p": 1, "the rest": 2}, "shares_within_0.3_eV_of_the_conduction_band_bottom_percent": {"Sb 5s": 43, "O 2p": 32, "P 3p": 4, "Sb 5p": 1, "Co 3d": 1, "the rest": 19}, "shares_of_the_highest_filled_state_percent": {"Co 3d": 60, "O 2p": 35, "Sb 5s": 2, "Sb 5p": 1, "the rest": 2}, "shares_of_the_lowest_empty_state_percent": {"Sb 5s": 42, "O 2p": 30, "P 3p": 4, "Sb 5p": 2, "Co 3d": 1, "the rest": 22}}, "ground_state": {"method": "r²SCAN+U", "program": "our DFT code", "energy_above_hull_meV_per_atom": 60, "magnetic_order": "ferrimagnetic", "kind_of_order_is_decided_in_this_method": false}, "notes_on_the_results": {"notes": ["The remaining notes are on the crystal's structure and ground state.", "The crystal's relaxation began in space group P1 with 48 atoms in the primitive cell, and ended within 0.03 Å of the higher symmetry of space group P-1.", "The electrons with a U may settle in several states, and this is the lowest that a search found in this cell."]}, "run_times": {"this_property": ["Our DFT code, r²SCAN+U single point with density of states (48 atoms, 45 k-points, 360-point k-mesh for the density of states, spin-polarised): 26 min on 16 vCPUs (Intel Xeon)."]}}